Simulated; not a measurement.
{"formula": "KCr(SeO4)2", "space_group": "C2/m", "property": "effective masses", "method": {"name": "r²SCAN without spin–orbit coupling or phonons, as the bare bands' conductivity masses, averaged over each edge's carriers at 300 K", "program": "The DFT code and BoltzTraP2 26.3.1", "known_error": "We have no test on magnets or on bands as narrow as its holes', whose masses depend strongly on the functional, and whose real carriers often hop as small polarons."}, "notes": ["A carrier's mass is the harmonic mean over directions.", "The distance to the next band is the least at one k-point, among the states within 0.1 eV of the edge.", "The masses are averaged over magnetic domains.", "The moments are held in their order, which a real crystal may have lost at 300 K. Another order, even of nearly the same energy, can halve or double a heavy mass.", "Values are capped at 50 mₑ. A heavier mass is only rough, and the interpolation's noise can make it far too light.", "The remaining notes are on the crystal's structure and ground state.", "r²SCAN can choose the wrong magnetic order, or give one to a crystal that really has none."], "caution": "Some of these results are doubtful; see the notes after them.", "structure": {"cell": {"a": 8.261, "b": 5.394, "c": 7.913, "beta": 95.54}, "sites": [["K", "2a", 0, 0, 0], ["Cr", "2c", 0, 0, 0.5], ["Se", "4i", 0.3751, 0, 0.6974], ["O", "4i", 0.2375, 0, 0.5319], ["O", "4i", 0.3109, 0, 0.8834], ["O", "8j", 0.0065, 0.2524, 0.318]], "relaxed_in": "r²SCAN", "starting_structure": "a calculated one, made by putting other elements into a structure from the Materials Project or the Crystallography Open Database and relaxing it with the learned potential PET-OMat"}, "values": {"electron_mass_mₑ": 2.3, "electron_masses_by_direction_mₑ": {"along b": 1.1, "at 2° from a": 2.6, "at 2° from the normal to the ab plane": 48}, "electron_density_of_states_mass_mₑ": 3.4, "effective_density_of_conduction_states_at_300_K_per_cm3": 1.6e+20, "distance_to_the_next_conduction_band_of_its_spin_eV": 0.08, "hole_mass_mₑ": 7.8, "hole_masses_by_direction_mₑ": {"along a": 3.7, "along b": 8.5, "normal to the ab plane": "over 50"}, "hole_density_of_states_mass_mₑ": 8.8, "effective_density_of_valence_states_at_300_K_per_cm3": 6.5e+20, "distance_to_the_next_valence_band_of_its_spin_eV": 0.09}, "ground_state": {"method": "r²SCAN", "program": "dft", "energy_above_hull_meV_per_atom": 0, "magnetic_order": "antiferromagnetic"}, "notes_on_the_results": {"notes": ["Holes: 3.73 mₑ along a, 8.54 along b and 1800 normal to the ab plane, with a harmonic mean of 7.78. Their density-of-states mass, with all bands and valleys, is 8.78 mₑ. At the edge's own wavevector, the next band of its spin lies 0.19 eV lower. Among the states within 0.1 eV of the edge, that vertical distance falls to about 0.09 eV.", "The gap of these bands, 2.69 eV, is well under HSE06's, 4.59, but HSE06 can overstate the gaps of such compounds, so either may be the nearer.", "The magnetic cell is twice as large as the crystal's primitive cell. That folds the bands, so the next band can be the same one, brought from another wavevector.", "The remaining notes are on the crystal's structure and ground state.", "Without a U, the gap in r²SCAN of a compound with moments on an open d shell can be several times too narrow."]}, "run_times": {"this_property": ["r²SCAN single point with band energies, 5 runs (24 atoms, 120 k-points, spin-polarised): from 36 s (bands at 82 k-points) to 77 s (bands at 320 k-points) on 16 vCPUs (AMD EPYC), summing to 4.9 min.", "BoltzTraP2, band interpolation and Boltzmann transport (24 atoms, 12 bands, 602 irreducible k-points): 8 s on 4 vCPUs (Intel Xeon).", "Together these used 78 vCPU-minutes."]}}